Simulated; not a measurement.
{"formula": "Mg4Zn3In", "space_group": "P4/mmm", "property": "plasma frequency and Fermi velocity", "method": {"name": "r²SCAN", "program": "The DFT code and BoltzTraP2 26.3.1", "known_error": "In our tests on 28 metals, its plasma frequencies missed the measured ones by 13% in the median and were mostly too high, most of all in the magnets Fe and FeSn, at 1.7 and 2.6 times the measured."}, "notes": ["BoltzTraP2 interpolated the bands from 840 irreducible k-points. The sums over the Fermi surface are at 300 K, without spin–orbit coupling. The plasma frequency is Drude's, unscreened. All electrons are taken to have one mean free path λ, which isn't calculated. Correlations that make electrons heavier are left out."], "structure": {"cell": {"a": 4.691, "c": 6.826}, "sites": [["Mg", "4i", 0, 0.5, 0.2342], ["Zn", "1a", 0, 0, 0], ["Zn", "1b", 0, 0, 0.5], ["Zn", "1c", 0.5, 0.5, 0], ["In", "1d", 0.5, 0.5, 0.5]], "relaxed_in": "r²SCAN", "starting_structure": "a calculated one from the Alexandria database"}, "values": {"plasma_frequency_eV": 8.51, "rms_fermi_velocity_1e5_m_per_s": 12.8, "resistivity_times_mean_free_path_1e-16_ohm_m2": 9.1, "lowest_plasma_frequency_eV": 8.45, "highest_plasma_frequency_eV": 8.63, "resistivity_times_mean_free_path_along_best_axis_1e-16_ohm_m2": 9.02, "resistivity_times_mean_free_path_along_worst_axis_1e-16_ohm_m2": 9.14}, "ground_state": {"method": "r²SCAN", "program": "dft", "energy_above_hull_meV_per_atom": 84, "magnetic_order": "none"}, "notes_on_the_results": {"notes": ["The plasma frequency is 8.45 eV in the ab plane and 8.63 along c, with a root mean square of 8.51. On their own k-mesh, these sums have 0.32 states per eV and atom at the Fermi level.", "The resistivity times λ is 9.14 × 10⁻¹⁶ Ω m² in the ab plane and 9.02 along c, with a harmonic mean of 9.10."]}, "run_times": {"this_property": ["r²SCAN single point with band energies, 2 runs (8 atoms, 294 k-points): 12 s (bands at 60 k-points) and 12 s (bands at 144 k-points) on 4 vCPUs (AMD EPYC).", "r²SCAN single point with band energies, 5 runs (8 atoms, 294 k-points): from 8 s (bands at 330 k-points) to 14 s (bands at 840 k-points) on 16 vCPUs (AMD EPYC), summing to 50 s.", "BoltzTraP2, band interpolation and Boltzmann transport, 4 runs (8 atoms): from 8 s (7 bands, 60 irreducible k-points) to 18 s (8 bands, 840 irreducible k-points) on 4 vCPUs (AMD EPYC), summing to 52 s.", "Together these used 18 vCPU-minutes."]}}